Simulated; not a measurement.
{"formula": "SmDyNCl3", "space_group": "C2/m", "property": "electric field gradients and quadrupole couplings", "method": {"name": "r²SCAN+rVV10", "program": "our DFT code", "known_error": "In our tests on 74 crystals, 83 quadrupole couplings of various elements lay typically 10% from the measured ones, and within 25% four times in five, though small ones can be far off."}, "notes": ["The gradients are for atoms at rest. Vzz is the tensor's principal value of largest size. A coupling is the size of eQVzz/h, for the isotope's tabulated quadrupole moment Q (Stone, IAEA, INDC(NDS)-0833, 2021). A site's number counts its element's sites in the structure's order.", "Any hyperfine field from the 4f moments of Sm and Dy is left out.", "The remaining notes are on the crystal's structure and ground state.", "Sm and Dy are calculated as trivalent, with their 4f electrons held in the core, so those moments and levels are left out. Their PAW files are pslibrary's, regenerated with an added f projector that was set by agreement with VASP.", "Sm's empty 4f level may really lie below the conduction band, and narrow the gap.", "The gap in r²SCAN+rVV10 is usually too narrow, unless a real 4f level lies inside it."], "caution": "Some of these results are doubtful; see the notes after them.", "structure": {"cell": {"a": 15.382, "b": 3.878, "c": 10.402, "beta": 118.19}, "sites": [["Sm", "4i", 0.1364, 0, 0.2943], ["Dy", "4i", 0.4102, 0, 0.0484], ["N", "4i", 0.426, 0, 0.8457], ["Cl", "4i", 0.0578, 0, 0.7481], ["Cl", "4i", 0.2268, 0, 0.111], ["Cl", "4i", 0.3413, 0, 0.4831]], "relaxed_in": "r²SCAN+rVV10", "starting_structure": "a calculated one from the Open Quantum Materials Database"}, "values": {"sites": {"Sm": {"Vzz_1e21_V_per_m2": null}, "Dy": {"Vzz_1e21_V_per_m2": null}, "N": {"Vzz_1e21_V_per_m2": 1.77, "asymmetry": 0.22, "isotope": "14N", "quadrupole_coupling_size_MHz": 0.873, "highest_NQR_line_MHz": 0.702}, "Cl1": {"Vzz_1e21_V_per_m2": 2.5, "asymmetry": 0.1, "Vzz_axis": "along c", "isotope": "35Cl", "quadrupole_coupling_size_MHz": 4.95, "highest_NQR_line_MHz": 2.48}, "Cl2": {"Vzz_1e21_V_per_m2": 3.7, "asymmetry": 0.01, "Vzz_axis": "at 54° to its shortest bond (to Dy)", "isotope": "35Cl", "quadrupole_coupling_size_MHz": 7.3, "highest_NQR_line_MHz": 3.65}, "Cl3": {"Vzz_1e21_V_per_m2": -2.3, "asymmetry": 0.2, "Vzz_axis": "at 66° to its shortest bond (to Sm)", "isotope": "35Cl", "quadrupole_coupling_size_MHz": 4.54, "highest_NQR_line_MHz": 2.29}}}, "ground_state": {"method": "r²SCAN+rVV10", "program": "our DFT code", "energy_above_hull_meV_per_atom": 8, "magnetic_order_without_4f_moments": "none"}, "notes_on_the_results": {"notes": ["In 10²¹ V/m², Vzz comes out as +14.4 (asymmetry 0.96) at Sm and +19.9 (asymmetry 0.46) at Dy. That isn't given as a value, since the 4f electrons are frozen as a round shell, which leaves out their own gradient.", "By Löwdin's projections, Cl1's p orbital along the axis of Vzz holds 1.79 electrons, and the two across it 1.81 each on average; Cl2's p orbital along the axis of Vzz holds 1.78 electrons, and the two across it 1.82 each on average; Cl3's p orbital along the axis of Vzz holds 1.86 electrons, and the two across it 1.81 each on average. These counts move charge from anions to cations, so they compare only between sites with like neighbours, and to about 0.03 electron. In our tests an imbalance of under 0.2 electron followed the gradient poorly.", "Where the asymmetry is near 1, Vzz's sign and axis say little.", "The remaining notes are on the crystal's structure and ground state.", "The crystal's strongest bonds, judged by their lengths, formed layers before its relaxation, and now form a three-dimensional network."]}, "run_times": {"this_property": ["Our DFT code, r²SCAN+rVV10 single point with electric field gradients (12 atoms, 144 k-points): 12 s on 16 vCPUs (Intel Xeon).", "Our DFT code, r²SCAN+rVV10 single point (12 atoms, 144 k-points): 15 s on 16 vCPUs (Intel Xeon).", "Together these used 7.2 vCPU-minutes."]}}